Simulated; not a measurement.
{"series": "A free film of ZrO2 with faces that come from the fluorite cube's {111}, 5 layers of cations thick, at -3% biaxial strain, bare", "what_changes": "the phase and its face", "about": "These values are gathered from the members' own records, and the series may have further members that aren't given here. A pair of members is compared in the methods that have both. The methods disagree on it if two put it in opposite orders, each by more than any stated margin, and it's otherwise too close to tell if one is within that margin. Signs are counted likewise. A percentage is null where the mean size is within the margin. Agreement between methods doesn't show that they're right.", "quantities": [{"quantity": "the mean surface energy of its two faces, in J/m²", "methods_and_checks": ["Single points, in VASP unless another code is named, on r²SCAN+rVV10 structures that the learned potential PET-MAD searched, at 0 K with static nuclei. One-shot HSE06 is HSE06's energy and levels on r²SCAN+rVV10's orbitals, without self-consistency. r²SCAN+rVV10's bare surface energies, as means over Wulff shapes, against 17 measured on oxides, nearly all by calorimetry on powders: 28% off on average (our mark is 25%), and 7 are too large in size; the changes between them are 79% off (mark 50%), and 37 of 49 go the right way. This missed our marks. The measurements disagree too: monoclinic ZrO2 has 3.45 J/m² by its heat of solution (Radha et al., 2009), and 1.93 by that of adsorbing water (Drazin and Castro, 2015). r²SCAN+rVV10's shifts of the outer atoms, against 18 from diffraction on TiO2, Al2O3, MgO and ZnO: 64% off on average (our mark is 40%), and 12 are too large in size; 16 of 18 have the right sign. This missed our marks. A search with twice the effort, from another seed, found a lower form, by over 0.02 J/m², in 0 of 40 bare films that keep their phase. The largest gain was 0.00 J/m², or 0% of their mean surface energy. The records give the forms so found, but a film with no such start may have missed as much."], "members": [{"member": "antipolar orthorhombic (Pbca), (211)", "r²SCAN+rVV10": 1.311, "r²SCAN": 1.053, "PBEsol": 1.014, "LDA": 1.282, "one-shot HSE06": 0.969}, {"member": "cubic (Fm-3m), (111)", "note": "It keeps its phase only while its symmetry is held.", "r²SCAN+rVV10": 0.996, "r²SCAN": 0.751, "PBEsol": 0.752, "LDA": 1.009, "one-shot HSE06": 0.674}, {"member": "cubic P-43m (the rhombohedral R3m phase before any strain), (111)", "note": "It keeps its phase only while its symmetry is held.", "r²SCAN+rVV10": 1.143, "r²SCAN": 0.908, "PBEsol": 0.892, "LDA": 1.131, "one-shot HSE06": 0.826}, {"member": "monoclinic (P2₁/c), (-111)", "r²SCAN+rVV10": 1.254, "r²SCAN": 0.999, "PBEsol": 0.966, "LDA": 1.216, "one-shot HSE06": 0.884}, {"member": "monoclinic (P2₁/c), (111)", "note": "It may be partway to the tetragonal (P4₂/nmc) phase, whose crystal, turned and evenly strained, fits its middle better than its own does: the atoms are a root-mean-square 0.26 Å off, against 0.31.", "r²SCAN+rVV10": 1.446, "r²SCAN": 1.205, "PBEsol": 1.191, "LDA": 1.456, "one-shot HSE06": 1.113, "PBEsol in Quantum ESPRESSO": 1.207}, {"member": "polar orthorhombic (Pca2₁), (111)", "note": "It has left its phase, as it was cut, and its middle fits the tetragonal (P4₂/nmc) crystal."}, {"member": "tetragonal (P4₂/nmc), (101)", "r²SCAN+rVV10": 1.326, "r²SCAN": 1.179, "PBEsol": 1.048, "LDA": 1.082, "one-shot HSE06": 1.077}], "agreement": {"margin": 0.02, "all methods": {"on_each_member's_sign": {"agree": 6, "disagree": 0}, "on_each_pair's_order": {"agree": 12, "disagree": 3}}, "r²SCAN against r²SCAN+rVV10": {"on_each_member's_sign": {"agree": 6, "disagree": 0}, "on_each_pair's_order": {"agree": 14, "disagree": 0, "too_close_to_tell": 1}, "mean_difference": -0.23, "mean_absolute_difference_as_percent_of_the_mean_size": 18.5, "mean_absolute_difference_in_changes_between_members_as_percent_of_their_mean_size": 21.7}, "PBEsol against r²SCAN+rVV10": {"on_each_member's_sign": {"agree": 6, "disagree": 0}, "on_each_pair's_order": {"agree": 14, "disagree": 0, "too_close_to_tell": 1}, "mean_difference": -0.269, "mean_absolute_difference_as_percent_of_the_mean_size": 21.6, "mean_absolute_difference_in_changes_between_members_as_percent_of_their_mean_size": 14.0}, "LDA against r²SCAN+rVV10": {"on_each_member's_sign": {"agree": 6, "disagree": 0}, "on_each_pair's_order": {"agree": 12, "disagree": 2, "too_close_to_tell": 1}, "mean_difference": -0.05, "mean_absolute_difference_as_percent_of_the_mean_size": 4.6, "mean_absolute_difference_in_changes_between_members_as_percent_of_their_mean_size": 50.6}, "one-shot HSE06 against r²SCAN+rVV10": {"on_each_member's_sign": {"agree": 6, "disagree": 0}, "on_each_pair's_order": {"agree": 14, "disagree": 0, "too_close_to_tell": 1}, "mean_difference": -0.322, "mean_absolute_difference_as_percent_of_the_mean_size": 25.9, "mean_absolute_difference_in_changes_between_members_as_percent_of_their_mean_size": 24.2}}}, {"quantity": "the film's energy over the compound's usual crystal, in meV per cation", "methods_and_checks": ["Single points, in VASP unless another code is named, on r²SCAN+rVV10 structures that the learned potential PET-MAD searched, at 0 K with static nuclei. One-shot HSE06 is HSE06's energy and levels on r²SCAN+rVV10's orbitals, without self-consistency. r²SCAN+rVV10's bare surface energies, as means over Wulff shapes, against 17 measured on oxides, nearly all by calorimetry on powders: 28% off on average (our mark is 25%), and 7 are too large in size; the changes between them are 79% off (mark 50%), and 37 of 49 go the right way. This missed our marks. The measurements disagree too: monoclinic ZrO2 has 3.45 J/m² by its heat of solution (Radha et al., 2009), and 1.93 by that of adsorbing water (Drazin and Castro, 2015). r²SCAN+rVV10's shifts of the outer atoms, against 18 from diffraction on TiO2, Al2O3, MgO and ZnO: 64% off on average (our mark is 40%), and 12 are too large in size; 16 of 18 have the right sign. This missed our marks. A search with twice the effort, from another seed, found a lower form, by over 0.02 J/m², in 0 of 40 bare films that keep their phase. The largest gain was 0.00 J/m², or 0% of their mean surface energy. The records give the forms so found, but a film with no such start may have missed as much."], "members": [{"member": "antipolar orthorhombic (Pbca), (211)", "r²SCAN+rVV10": 454.9, "r²SCAN": 415.7, "PBEsol": 378.1, "LDA": 399.9, "one-shot HSE06": 391.2}, {"member": "cubic (Fm-3m), (111)", "note": "It keeps its phase only while its symmetry is held.", "r²SCAN+rVV10": 461.4, "r²SCAN": 433.3, "PBEsol": 387.3, "LDA": 381.6, "one-shot HSE06": 405.8}, {"member": "cubic P-43m (the rhombohedral R3m phase before any strain), (111)", "note": "It keeps its phase only while its symmetry is held.", "r²SCAN+rVV10": 441.8, "r²SCAN": 408.4, "PBEsol": 374.3, "LDA": 383.7, "one-shot HSE06": 388.3}, {"member": "monoclinic (P2₁/c), (-111)", "r²SCAN+rVV10": 414.2, "r²SCAN": 363.0, "PBEsol": 321.9, "LDA": 347.9, "one-shot HSE06": 317.7}, {"member": "monoclinic (P2₁/c), (111)", "note": "It may be partway to the tetragonal (P4₂/nmc) phase, whose crystal, turned and evenly strained, fits its middle better than its own does: the atoms are a root-mean-square 0.26 Å off, against 0.31.", "r²SCAN+rVV10": 483.8, "r²SCAN": 427.7, "PBEsol": 403.2, "LDA": 450.9, "one-shot HSE06": 392.9}, {"member": "polar orthorhombic (Pca2₁), (111)", "note": "It has left its phase, as it was cut, and its middle fits the tetragonal (P4₂/nmc) crystal.", "r²SCAN+rVV10": 440.0, "r²SCAN": 404.2, "PBEsol": 374.7, "LDA": 389.1, "one-shot HSE06": 385.7}, {"member": "tetragonal (P4₂/nmc), (101)", "r²SCAN+rVV10": 436.3, "r²SCAN": 401.0, "PBEsol": 370.7, "LDA": 383.8, "one-shot HSE06": 381.8}], "agreement": {"margin": 3.0, "all methods": {"on_each_member's_sign": {"agree": 7, "disagree": 0}, "on_each_pair's_order": {"agree": 12, "disagree": 4, "too_close_to_tell": 5}}, "r²SCAN against r²SCAN+rVV10": {"on_each_member's_sign": {"agree": 7, "disagree": 0}, "on_each_pair's_order": {"agree": 19, "disagree": 1, "too_close_to_tell": 1}, "mean_difference": -39.9, "mean_absolute_difference_as_percent_of_the_mean_size": 8.9, "mean_absolute_difference_in_changes_between_members_as_percent_of_their_mean_size": 45.1}, "PBEsol against r²SCAN+rVV10": {"on_each_member's_sign": {"agree": 7, "disagree": 0}, "on_each_pair's_order": {"agree": 20, "disagree": 0, "too_close_to_tell": 1}, "mean_difference": -74.6, "mean_absolute_difference_as_percent_of_the_mean_size": 16.7, "mean_absolute_difference_in_changes_between_members_as_percent_of_their_mean_size": 43.9}, "LDA against r²SCAN+rVV10": {"on_each_member's_sign": {"agree": 7, "disagree": 0}, "on_each_pair's_order": {"agree": 15, "disagree": 2, "too_close_to_tell": 4}, "mean_difference": -56.5, "mean_absolute_difference_as_percent_of_the_mean_size": 12.6, "mean_absolute_difference_in_changes_between_members_as_percent_of_their_mean_size": 64.7}, "one-shot HSE06 against r²SCAN+rVV10": {"on_each_member's_sign": {"agree": 7, "disagree": 0}, "on_each_pair's_order": {"agree": 17, "disagree": 1, "too_close_to_tell": 3}, "mean_difference": -67.0, "mean_absolute_difference_as_percent_of_the_mean_size": 15.0, "mean_absolute_difference_in_changes_between_members_as_percent_of_their_mean_size": 77.2}}}, {"quantity": "the film's gap, in eV", "methods_and_checks": ["Single points, in VASP unless another code is named, on r²SCAN+rVV10 structures that the learned potential PET-MAD searched, at 0 K with static nuclei. One-shot HSE06 is HSE06's energy and levels on r²SCAN+rVV10's orbitals, without self-consistency. The crystals' ionisation energies in HSE06, one-shot or self-consistent, against 9 from photoemission on oxides and GaN: 7% off on average (our mark is 10%), and 3 are too large in size; the changes between them are 71% off (mark 50%), and 24 of 27 go the right way. This missed our marks. A search with twice the effort, from another seed, found a lower form, by over 0.02 J/m², in 0 of 40 bare films that keep their phase. The largest gain was 0.00 J/m², or 0% of their mean surface energy. The records give the forms so found, but a film with no such start may have missed as much. One-shot gaps are wider than self-consistent ones by 10% in TiO2, 32% in CeO2, and within 5% of them in our other compounds that had both."], "members": [{"member": "antipolar orthorhombic (Pbca), (211)", "r²SCAN+rVV10": 4.38, "one-shot HSE06": 5.58}, {"member": "cubic (Fm-3m), (111)", "note": "It keeps its phase only while its symmetry is held.", "r²SCAN+rVV10": 4.15, "one-shot HSE06": 5.35}, {"member": "cubic P-43m (the rhombohedral R3m phase before any strain), (111)", "note": "It keeps its phase only while its symmetry is held.", "r²SCAN+rVV10": 4.22, "one-shot HSE06": 5.47}, {"member": "monoclinic (P2₁/c), (-111)", "r²SCAN+rVV10": 4.14, "one-shot HSE06": 5.33}, {"member": "monoclinic (P2₁/c), (111)", "note": "It may be partway to the tetragonal (P4₂/nmc) phase, whose crystal, turned and evenly strained, fits its middle better than its own does: the atoms are a root-mean-square 0.26 Å off, against 0.31.", "r²SCAN+rVV10": 4.51, "one-shot HSE06": 5.72}, {"member": "polar orthorhombic (Pca2₁), (111)", "note": "It has left its phase, as it was cut, and its middle fits the tetragonal (P4₂/nmc) crystal.", "r²SCAN+rVV10": 4.35, "one-shot HSE06": 5.58}, {"member": "tetragonal (P4₂/nmc), (101)", "r²SCAN+rVV10": 4.35, "one-shot HSE06": 5.58}], "agreement": {"margin": 0.05, "one-shot HSE06 against r²SCAN+rVV10": {"on_each_member's_sign": {"agree": 7, "disagree": 0}, "on_each_pair's_order": {"agree": 17, "disagree": 0, "too_close_to_tell": 4}, "mean_difference": 1.22, "mean_absolute_difference_as_percent_of_the_mean_size": 28.3, "mean_absolute_difference_in_changes_between_members_as_percent_of_their_mean_size": 15.9}}}, {"quantity": "the crystal's ionisation energy through the film's faces, as their mean, in eV", "methods_and_checks": ["Single points, in VASP unless another code is named, on r²SCAN+rVV10 structures that the learned potential PET-MAD searched, at 0 K with static nuclei. One-shot HSE06 is HSE06's energy and levels on r²SCAN+rVV10's orbitals, without self-consistency. The crystals' ionisation energies in HSE06, one-shot or self-consistent, against 9 from photoemission on oxides and GaN: 7% off on average (our mark is 10%), and 3 are too large in size; the changes between them are 71% off (mark 50%), and 24 of 27 go the right way. This missed our marks. A search with twice the effort, from another seed, found a lower form, by over 0.02 J/m², in 0 of 40 bare films that keep their phase. The largest gain was 0.00 J/m², or 0% of their mean surface energy. The records give the forms so found, but a film with no such start may have missed as much. One-shot gaps are wider than self-consistent ones by 10% in TiO2, 32% in CeO2, and within 5% of them in our other compounds that had both."], "members": [{"member": "antipolar orthorhombic (Pbca), (211)", "r²SCAN+rVV10": 7.01, "one-shot HSE06": 7.77}, {"member": "cubic (Fm-3m), (111)", "note": "It keeps its phase only while its symmetry is held.", "r²SCAN+rVV10": 7.47, "one-shot HSE06": 8.17}, {"member": "cubic P-43m (the rhombohedral R3m phase before any strain), (111)", "note": "It keeps its phase only while its symmetry is held.", "r²SCAN+rVV10": 7.57, "one-shot HSE06": 8.31}, {"member": "monoclinic (P2₁/c), (-111)", "r²SCAN+rVV10": 7.57, "one-shot HSE06": 8.31}, {"member": "monoclinic (P2₁/c), (111)", "note": "It may be partway to the tetragonal (P4₂/nmc) phase, whose crystal, turned and evenly strained, fits its middle better than its own does: the atoms are a root-mean-square 0.26 Å off, against 0.31.", "r²SCAN+rVV10": 7.56, "one-shot HSE06": 8.3}, {"member": "polar orthorhombic (Pca2₁), (111)", "note": "It has left its phase, as it was cut, and its middle fits the tetragonal (P4₂/nmc) crystal."}, {"member": "tetragonal (P4₂/nmc), (101)", "r²SCAN+rVV10": 7.85, "one-shot HSE06": 8.57}], "agreement": {"margin": 0.05, "one-shot HSE06 against r²SCAN+rVV10": {"on_each_member's_sign": {"agree": 6, "disagree": 0}, "on_each_pair's_order": {"agree": 12, "disagree": 0, "too_close_to_tell": 3}, "mean_difference": 0.733, "mean_absolute_difference_as_percent_of_the_mean_size": 9.8, "mean_absolute_difference_in_changes_between_members_as_percent_of_their_mean_size": 8.0}}}, {"quantity": "the mean surface stress, in N/m", "methods_and_checks": ["Single points, in VASP unless another code is named, on r²SCAN+rVV10 structures that the learned potential PET-MAD searched, at 0 K with static nuclei. One-shot HSE06 is HSE06's energy and levels on r²SCAN+rVV10's orbitals, without self-consistency. It hasn't been checked against measurements. A search with twice the effort, from another seed, found a lower form, by over 0.02 J/m², in 0 of 40 bare films that keep their phase. The largest gain was 0.00 J/m², or 0% of their mean surface energy. The records give the forms so found, but a film with no such start may have missed as much."], "members": [{"member": "antipolar orthorhombic (Pbca), (211)", "r²SCAN+rVV10": 6.15}, {"member": "cubic (Fm-3m), (111)", "note": "It keeps its phase only while its symmetry is held.", "r²SCAN+rVV10": 5.89}, {"member": "cubic P-43m (the rhombohedral R3m phase before any strain), (111)", "note": "It keeps its phase only while its symmetry is held.", "r²SCAN+rVV10": 5.73}, {"member": "monoclinic (P2₁/c), (-111)", "r²SCAN+rVV10": 4.5}, {"member": "monoclinic (P2₁/c), (111)", "note": "It may be partway to the tetragonal (P4₂/nmc) phase, whose crystal, turned and evenly strained, fits its middle better than its own does: the atoms are a root-mean-square 0.26 Å off, against 0.31.", "r²SCAN+rVV10": 5.78}, {"member": "polar orthorhombic (Pca2₁), (111)", "note": "It has left its phase, as it was cut, and its middle fits the tetragonal (P4₂/nmc) crystal."}, {"member": "tetragonal (P4₂/nmc), (101)", "r²SCAN+rVV10": -1.07}]}, {"quantity": "the vacuum's level beside the polarisation's negative face, over that beside its positive one, in eV", "methods_and_checks": ["Single points, in VASP unless another code is named, on r²SCAN+rVV10 structures that the learned potential PET-MAD searched, at 0 K with static nuclei. One-shot HSE06 is HSE06's energy and levels on r²SCAN+rVV10's orbitals, without self-consistency. It hasn't been checked against measurements. A search with twice the effort, from another seed, found a lower form, by over 0.02 J/m², in 0 of 40 bare films that keep their phase. The largest gain was 0.00 J/m², or 0% of their mean surface energy. The records give the forms so found, but a film with no such start may have missed as much."], "members": [{"member": "cubic P-43m (the rhombohedral R3m phase before any strain), (111)", "note": "It keeps its phase only while its symmetry is held.", "r²SCAN+rVV10": 0.49, "r²SCAN": 0.5, "PBEsol": 0.46, "LDA": 0.47}, {"member": "polar orthorhombic (Pca2₁), (111)", "note": "It has left its phase, as it was cut, and its middle fits the tetragonal (P4₂/nmc) crystal.", "r²SCAN+rVV10": 0.0, "r²SCAN": 0.0, "PBEsol": 0.0, "LDA": 0.0}], "agreement": {"margin": 0.05, "all methods": {"on_each_member's_sign": {"agree": 1, "disagree": 0, "too_close_to_tell": 1}, "on_each_pair's_order": {"agree": 1, "disagree": 0}}, "r²SCAN against r²SCAN+rVV10": {"on_each_member's_sign": {"agree": 1, "disagree": 0, "too_close_to_tell": 1}, "on_each_pair's_order": {"agree": 1, "disagree": 0}, "mean_difference": 0.005, "mean_absolute_difference_as_percent_of_the_mean_size": 2.0, "mean_absolute_difference_in_changes_between_members_as_percent_of_their_mean_size": 2.0}, "PBEsol against r²SCAN+rVV10": {"on_each_member's_sign": {"agree": 1, "disagree": 0, "too_close_to_tell": 1}, "on_each_pair's_order": {"agree": 1, "disagree": 0}, "mean_difference": -0.015, "mean_absolute_difference_as_percent_of_the_mean_size": 6.1, "mean_absolute_difference_in_changes_between_members_as_percent_of_their_mean_size": 6.1}, "LDA against r²SCAN+rVV10": {"on_each_member's_sign": {"agree": 1, "disagree": 0, "too_close_to_tell": 1}, "on_each_pair's_order": {"agree": 1, "disagree": 0}, "mean_difference": -0.01, "mean_absolute_difference_as_percent_of_the_mean_size": 4.1, "mean_absolute_difference_in_changes_between_members_as_percent_of_their_mean_size": 4.1}}}]}